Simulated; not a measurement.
{"formula": "Mg3NF3", "space_group": "Pm-3m", "property": "electric field gradients and quadrupole couplings", "method": {"name": "r²SCAN", "program": "dft", "known_error": "In our tests on 74 crystals, 83 quadrupole couplings of various elements lay typically 10% from the measured ones, and within 25% four times in five, though small ones can be far off."}, "notes": ["The gradients are for atoms at rest. Vzz is the tensor's principal value of largest size. A coupling is the size of eQVzz/h, for the isotope's tabulated quadrupole moment Q (Stone, IAEA, INDC(NDS)-0833, 2021).", "The remaining notes are on the crystal's structure and ground state.", "The gap in r²SCAN is typically 20 to 30% too narrow, by our tests."], "structure": {"cell": {"a": 4.205}, "sites": [["Mg", "3c", 0, 0.5, 0.5], ["N", "1b", 0.5, 0.5, 0.5], ["F", "3d", 0.5, 0, 0]], "relaxed_in": "r²SCAN", "starting_structure": "a measured one from the Crystallography Open Database"}, "values": {"sites": {"Mg": {"Vzz_1e21_V_per_m2": -4.45, "asymmetry": 0.0, "Vzz_axis": "along ⟨100⟩ (towards a neighbouring N)", "isotope": "25Mg", "quadrupole_coupling_size_MHz": 21.4, "highest_NQR_line_MHz": 6.42}, "N": {"Vzz_1e21_V_per_m2": 0.0}, "F": {"Vzz_1e21_V_per_m2": -4.72, "asymmetry": 0.0}}}, "ground_state": {"method": "r²SCAN", "program": "dft", "energy_above_hull_meV_per_atom": 0, "magnetic_order": "none"}, "run_times": {"this_property": ["r²SCAN single point with electric field gradients (7 atoms, 500 k-points): 3 s on 4 vCPUs (Intel Xeon)."]}}